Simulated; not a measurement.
{"stack_from_the_bottom_up": "Al-terminated CuAl2(110) | one sheet of graphene | Al-terminated CuAl2(110)", "subject": "The electrical resistance and the adhesion of a thin crystalline layer between two conductors, as at the floor of a via in a chip's wiring.", "series": ["Conductors on both sides of one sheet of graphene (what changes is the conductor, and with it the match of the lattices)", "Liners between two crystals of Al-terminated CuAl2(110) (what changes is the liner, which is one sheet, a film of about 1 nm, or a few such films)"], "method": {"structure": "Plane-wave PAW r²SCAN+rVV10 in our DFT code, at 0 K, with a smooth cutoff centred on 450 eV and no spin–orbit coupling. The slab has 40 atoms and 21 Å², with vacuum beyond it and a dipole correction. Its crystals share one plane lattice, at which each bulk was relaxed along the normal. Each lead's outer planes keep that bulk's spacing, and the upper ones move as one block. The rest was relaxed with 36 k-points in the plane and 0.2 eV of Gaussian smearing, without spin.", "search": "The learned potentials PET-MAD-XS and PET-MAD proposed forms, in 360 relaxations and short anneals. Those varied each crystal's translation and twin, and the number of each lead's atoms at its face (by whole formula units), which come from or go to its bulk. 2 of 2 independent searches ended within 0.01 J/m² of PET-MAD's lowest. r²SCAN+rVV10 relaxed 3 forms, and the lowest that kept both leads' crystals whole is given. The faces, their terminations and orientation, and the repeat were chosen, and not searched. The interfaces were kept sharp, so mixing and reaction weren't tried.", "resistance": "Landauer transmission at zero bias between two semi-infinite perfect crystals, from plane-wave PAW DFT in our DFT code, in r²SCAN, PBEsol and LAK (the meta-GGA of Lebeda, Aschebrock and Kümmel), all on one structure. The junction's potential comes from a slab of 70 atoms, with about 15 Å or more of each crystal, k-points that span 38 Å or more, a Gaussian smearing of 0.1 eV and no search for lower electronic states. Each crystal's potential comes from a bulk run of its own. The plane waves fade out smoothly around 450 eV in r²SCAN, 390 eV in PBEsol and 570 eV in LAK. The conductance per area, G, is averaged over the electrons' energies at 300 K, with the atoms at rest, and is summed over 7,468 inequivalent k-points in r²SCAN, which the program refined. With G₁ and G₂ the perfect crystals' ballistic conductances, the specific resistance is 1/G − (1/G₁ + 1/G₂)/2, a formula that takes the arriving electrons' directions to be randomised. 1 fΩ m² is 10⁻¹⁵ Ω m².", "adhesion": "The work of adhesion parts two materials. A bare lead is left with a perfect, pure face, for which any atoms come from or go to its bulk, and a film stays on its other side. The stack has the same layers from both ends, so only its upper side was parted. Each half keeps the stack's plane lattice, and was shaken and relaxed by r²SCAN+rVV10, with no search for reconstructions. The energies are single points with 80 k-points and 0.15 eV of smearing, extrapolated to none, each with a search for lower electronic states, which tries other magnetic orders in r²SCAN+rVV10 only. rev-vdW-DF2 and vdW-DF-cx use r²SCAN+rVV10's structures, scaled evenly to their own mean volume of the two leads."}, "checks_and_errors": {"resistance": "This method missed its lab check. On sharp joins of 27 pairs of elemental metals, the main method differed from the resistances measured in cold, mostly sputtered multilayers by a factor of 1.8 on average, with 16 too high, and several off by over threefold. A magnet counted by a quarter of the sum of its two spins' resistances. Without the 4 pairs that mix most in those samples the mean factor was 1.6. Where two pairs' measurements differ by over 75%, it ordered them rightly 83% of the time. Through a layer of h-BN it was many orders of magnitude under the one measurement, whose transferred sheet may not have been in clean contact. We found no usable measurement for a conducting liner, a residue or a compound's join. As a second code, SIESTA with TBtrans repeated 88 of our smaller junctions in PBEsol, on the same structures and by the same formula. Of those, 53 had a liner or residue, and 81 were drawn at random. It gave no result on 2 more. It hadn't finished 2 more. Our DFT code's whole resistance differed from SIESTA's by a median 1.9%, and by at most 17%.", "adhesion": "Works of adhesion missed our lab check, on 12 similar pairs, nearly all with Cu. Clean cells at 0 K differed from the measurements, most of which were made hot, by 99% of their size on average (10 too high).", "our_tests_of_these_stacks": "In 12 stacks, longer leads with refined k-points moved the resistance by under 4%, but by 9% through graphene. In eight, denser k-points moved the work by under 1%. Relaxing 4 Å more of each lead moved the work by up to 3%, and the resistance by up to 4% in six joins and by 5, 9 and 21% through three crystalline films. In 11 such stacks drawn at random, a search of twice the effort from another seed found a form over 0.01 J/m² lower once, by 0.08 J/m². The match matters more: Mo(001) | TiN(001) | Mo(001) had about three times the resistance and twice the adhesion with Mo[100] along TiN[110], atom for atom, as with their cube axes aligned, at 8:9 cells. ", "limits": "The film has no vacancies or grain boundaries, and its atoms are at rest, so it lacks a real film's own resistivity, and its resistance needn't rise with its thickness. A real liner is often amorphous, off its formula or oxidised. A small repeat has no widely spaced misfit dislocations, and fixes the crystals' orientation and strain."}, "layers_in_r²SCAN+rVV10": {"lower CuAl2": {"crystal": "θ phase", "surface_cells": 1, "principal_strains_in_the_plane_percent": [1.3, 0.2], "strain_along_the_normal_percent": -0.6}, "graphene": {"crystal": "graphene", "surface_cells": 4, "principal_strains_in_the_plane_percent": [-0.2, -1.2], "height_from_its_lowest_atom_to_its_highest_A": 0.02, "mean_and_largest_distance_of_an_atom_from_its_crystal's_site_A": [0.0, 0.01], "least_angle_between_its_closest_rows_(zigzag_in_the_sheet)_and_those_of_the_crystal_below_deg": 28}, "upper CuAl2": {"crystal": "θ phase", "surface_cells": 1, "principal_strains_in_the_plane_percent": [1.3, 0.2], "strain_along_the_normal_percent": -0.6, "least_angle_between_its_closest_rows_(zigzag_in_the_sheet)_and_those_of_the_crystal_below_deg": 28}, "atoms_added_to_the_lower_and_the_upper_lead's_perfect_face": [0, 0]}, "resistance": {"by_method": {"r²SCAN": {"specific_resistance_fOhm_m2": 33.1, "conductance_per_fOhm_m2": 0.02919, "perfect_crystal's_ballistic_conductance_per_fOhm_m2": 0.901, "percent_of_channels_reflected": 96.8, "program's_estimate_of_the_k_sum's_error_in_the_conductance_percent": 1.0}, "PBEsol": {"specific_resistance_fOhm_m2": 32.1, "conductance_per_fOhm_m2": 0.03012, "perfect_crystal's_ballistic_conductance_per_fOhm_m2": 0.929, "percent_of_channels_reflected": 96.8, "program's_estimate_of_the_k_sum's_error_in_the_conductance_percent": 1.0}, "LAK": {"specific_resistance_fOhm_m2": 33.4, "conductance_per_fOhm_m2": 0.02892, "perfect_crystal's_ballistic_conductance_per_fOhm_m2": 0.885, "percent_of_channels_reflected": 96.7, "program's_estimate_of_the_k_sum's_error_in_the_conductance_percent": 1.0}}, "range_across_methods_as_percent_of_their_mean": 4.0, "what_it_adds_to_a_via_of_10_by_10_nm_in_r²SCAN_ohm": 331}, "adhesion": {"graphene | upper CuAl2": {"work_of_adhesion_J_m2": {"r²SCAN+rVV10": 0.41, "rev-vdW-DF2": 0.38, "vdW-DF-cx": 0.42}, "work_functions_of_the_parted_faces_in_r²SCAN+rVV10_eV": {"lower half": 4.03, "upper half": 4.43}}}, "other_low_forms": [{"r²SCAN+rVV10_energy_over_the_given_form_J_m2": 0.006, "r²SCAN_specific_resistance_fOhm_m2": 35.8, "doubts": ["Some of these results are doubtful; see the notes after them."], "notes_on_the_results": {"doubts": ["In r²SCAN: a crystal's potential in the slab strays from its bulk's by over 0.15 eV somewhere, so the slab may be too short."]}}], "with_copper_for_comparison": {"Cu(111) | one sheet of graphene | Cu(111)": {"specific_resistance_fOhm_m2": {"r²SCAN": 21.9, "PBEsol": 17.9, "LAK": 26.0}, "work_of_adhesion_J_m2": {"r²SCAN+rVV10": 0.52, "rev-vdW-DF2": 0.4, "vdW-DF-cx": 0.48}}}, "bonds_and_charges_in_r²SCAN+rVV10": {"lower CuAl2 | graphene": {"spacing_of_the_two_first_layers_A": 3.19, "their_ranges_of_heights_A": [0.0, 0.02], "pairs_of_the_two_materials": {"Al-C": {"shortest_A": 3.18}, "Cu-C": {"shortest_A": 3.65}}, "atoms_at_the_interface": {"lower CuAl2": {"Al": {"atoms": 1, "mean_bader_charge_e": 1.1}}, "graphene": {"C": {"atoms": 8, "mean_bader_charge_e": -0.01}}}}, "graphene | upper CuAl2": {"spacing_of_the_two_first_layers_A": 3.19, "their_ranges_of_heights_A": [0.02, 0.0], "pairs_of_the_two_materials": {"C-Al": {"shortest_A": 3.18}, "C-Cu": {"shortest_A": 3.65}}, "atoms_at_the_interface": {"graphene": {"C": {"atoms": 8, "mean_bader_charge_e": -0.01}}, "upper CuAl2": {"Al": {"atoms": 1, "mean_bader_charge_e": 1.1}}}}, "the leads' deeper relaxed planes": {"lower CuAl2": {"Al": {"atoms": 4, "mean_bader_charge_e": 1.1}, "Cu": {"atoms": 2, "mean_bader_charge_e": -2.26}}, "upper CuAl2": {"Al": {"atoms": 4, "mean_bader_charge_e": 1.1}, "Cu": {"atoms": 2, "mean_bader_charge_e": -2.26}}}, "net_bader_charge_e_per_nm2": {"lower CuAl2": 0.3, "graphene": -0.5, "upper CuAl2": 0.3}}, "notes": ["In r²SCAN, PBEsol and LAK: a crystal's potential in the slab strays from its bulk's by over 0.15 eV somewhere, so the slab may be too short."], "structure": {"about": "The relaxed slab. Its first 7 atoms and its next 7 are perfect crystal, which the lower and the upper lead continue.", "cell_A": [[4.8491, 0.0, 0.0], [-2.4246, 4.244, 0.0], [0.0, 0.0, 39.0]], "atoms_A": [["Al", 0.0, 2.892, 10.712], ["Al", 2.425, 1.539, 9.361], ["Al", 0.0, 0.002, 9.361], ["Al", 0.0, 2.892, 8.01], ["Cu", 1.212, 0.77, 7.255], ["Cu", 3.637, 0.77, 7.255], ["Al", 2.425, 2.892, 6.5], ["Al", 2.424, 0.346, 27.832], ["Al", -0.001, 1.7, 29.183], ["Al", 2.424, 3.237, 29.183], ["Al", 2.424, 0.346, 30.535], ["Cu", 1.212, 2.468, 31.29], ["Cu", -1.213, 2.468, 31.29], ["Al", -0.001, 0.346, 32.045], ["Al", 0.0, 2.894, 16.083], ["Cu", 1.212, 0.772, 15.624], ["Cu", 3.637, 0.772, 15.624], ["Al", 2.425, 2.894, 14.965], ["Al", 0.0, 1.514, 13.519], ["Al", 2.425, 0.028, 13.519], ["Al", 2.425, 2.893, 12.211], ["Cu", 3.637, 0.771, 11.441], ["Cu", 1.212, 0.771, 11.441], ["C", 1.213, 2.327, 19.269], ["C", -1.214, 2.327, 19.269], ["C", 0.0, 0.205, 19.272], ["C", 2.424, 0.206, 19.281], ["C", 1.211, 0.915, 19.275], ["C", 3.637, 0.915, 19.275], ["C", 2.424, 3.037, 19.272], ["C", 0.0, 3.035, 19.263], ["Al", 2.424, 0.345, 22.462], ["Cu", 1.212, 2.467, 22.921], ["Cu", -1.213, 2.467, 22.921], ["Al", -0.001, 0.345, 23.58], ["Al", -0.001, 3.211, 25.025], ["Al", 2.424, 1.724, 25.026], ["Al", -0.001, 0.346, 26.334], ["Cu", -1.213, 2.468, 27.103], ["Cu", 1.211, 2.468, 27.103]]}, "run_times": ["r²SCAN+rVV10 relaxation of a bulk crystal, in our DFT code, 2 runs (6 atoms): 15 s each on 16 vCPUs (AMD EPYC).", "r²SCAN+rVV10 relaxation of a bulk crystal, in our DFT code (4 atoms): 7 s on 8 vCPUs (AMD EPYC).", "r²SCAN+rVV10 relaxation of the bulk crystals on their common plane lattice, in our DFT code (6 atoms): 108 s on 16 vCPUs (AMD EPYC).", "search for the stack's forms with the learned potentials PET-MAD-XS and PET-MAD, 2 runs (40 atoms): 261 to 280 s each on 16 vCPUs (AMD EPYC).", "r²SCAN+rVV10 relaxation of the stack, in our DFT code, 3 runs (40 atoms): 194 to 241 s each on 16 vCPUs (AMD EPYC).", "r²SCAN+rVV10 single point, in our DFT code, 4 runs (16 to 40 atoms): 80 to 212 s each on 16 vCPUs (AMD EPYC).", "r²SCAN+rVV10 relaxation of one of the parted halves, in our DFT code, 2 runs (16 to 24 atoms): 31 to 175 s each on 16 vCPUs (AMD EPYC).", "rev-vdW-DF2 relaxation of a bulk crystal, in our DFT code, 2 runs (6 atoms): 28 to 36 s each on 16 vCPUs (AMD EPYC, Intel Xeon).", "rev-vdW-DF2 single point, in our DFT code, 3 runs (16 to 40 atoms): 38 to 101 s each on 16 vCPUs (AMD EPYC).", "vdW-DF-cx relaxation of a bulk crystal, in our DFT code, 2 runs (6 atoms): 13 to 14 s each on 16 vCPUs (AMD EPYC).", "vdW-DF-cx single point, in our DFT code, 3 runs (16 to 40 atoms): 53 to 388 s each on 16 vCPUs (AMD EPYC, Intel Xeon).", "r²SCAN transmission in our DFT code, 4 runs (70 atoms): 208 to 2,554 s each on 16 vCPUs (AMD EPYC).", "PBEsol transmission in our DFT code, 2 runs (70 atoms): 264 to 2,723 s each on 16 vCPUs (AMD EPYC).", "LAK transmission in our DFT code, 2 runs (70 atoms): 968 to 3,441 s each on 16 vCPUs (AMD EPYC, Intel Xeon)."]}